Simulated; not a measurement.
{"property": "how strain changes a hop's barrier", "host": "zinc-blende GaP", "formula": "GaP", "defect": "an interstitial Co", "symbol": "Co_i", "method": "Plane-wave PAW DFT, in a supercell of 256 sites with one k-point away from Γ, Gaussian smearing of 0.01 eV and no symmetry, at 0 K and without vibrations, dispersion or spin–orbit coupling. The starts are the lowest form and the highest saddle of the lowest path for long-range travel that a search with elastic bands had found in r²SCAN, without strain and with an older build. r²SCAN relaxed the atoms to 0.005 eV/Å without strain, and to 0.01 at each strain of the series. The saddle, to twice those forces, came from a minimum-mode search that tested its curvature and order once but not its ends, and was mostly followed by relaxations across that mode and our own Newton steps along it. HSE06 and PBEsol each moved the atoms again, without strain. Each method has its own lattice and elastic constants, and its cutoff's middle is 570 eV in r²SCAN, 390 eV in HSE06 and 390 eV in PBEsol. Each relaxed cell was searched for lower electronic states, with an open shell's net spin held. A strained one starts from the unstrained structure and magnetic order, so another form may come lower under strain. Dipoles come from the stress less the perfect supercell's, averaged over the defect's own symmetry. Charged formation energies have Kumagai and Oba's correction, with r²SCAN's static permittivity and its slope in the strain. Their dipoles take the band edge's own slope, in place of the program's estimated offset. A barrier is a plain difference of energies.", "known_error": "This kind missed its check against measurements. The main methods missed five measured migration volumes, all small, by 93% of their mean size on average. Only one was in a host with a gap, germanium, where r²SCAN has the right sign but over twice the size. No saddle's anisotropy was checked. A migration volume can depend on the supercell's size, mostly in oxides and Ge. In r²SCAN a larger supercell changed 13 of 77 migration volumes by over 10% and 0.5 Å³, with a median of 19% among those. Ten of them were among the 32 in oxides, and two among the five in Ge.", "definitions": "Strain and stress are positive in tension. The conventional cell's a lies along x and its b in the plane of x and y, and tensors are listed as xx, yy, zz, yz, xz and xy. The elastic dipole is minus the formation energy's slope in the strain, with the atoms' chemical potentials fixed. The relaxation volume is that energy's slope in the pressure, where 1 Å³ is 6.24 meV/GPa. It's the crystal's change of volume at a fixed number of sites. An atom's listed neighbours are only its nearest, and may leave out bonds that are over about a tenth longer. A charged defect's values depend on where its electrons go, and have the Fermi level tied to the valence band's top unless they name the conduction band. Where a strain splits either edge, dipoles and slopes take its mean. The barrier is the saddle's energy over the lowest form's, which needn't lie beside it, and leaves out the defect's formation. The migration dipole is the saddle's less the mean over the lowest form's orientations, and a positive migration volume means that pressure raises the barrier. Under biaxial strain the crystal is a film on the named plane with a free face, and under uniaxial stress a bar along the named direction with free sides, both by linear elasticity. Slopes are for the printed orientation under each equivalent plane or direction. The series takes at each sign the one that lowers the energy most, as if the defect could turn, and does so for the form and the saddle separately, so it gives the easiest copy of this hop, which needn't be enough for long-range travel. The barrier's slopes hold only while a strain splits the lowest form's orientations by less than kT.", "notes": ["Another form lay within 0.15 eV of the lowest, and could fall below it under strain.", "This charge needn't be the stable one at a given Fermi level.", "In PBEsol the dipole of the saddle has other axes than in r²SCAN, so that state has turned or taken another distortion."], "host_crystal": {"space_group": "F-43m", "a_b_c_Å": {"r²SCAN": [5.452, 5.452, 5.452], "HSE06": [5.465, 5.465, 5.465], "PBEsol": [5.438, 5.438, 5.438]}, "volume_per_atom_Å3": {"r²SCAN": 20.26, "HSE06": 20.4, "PBEsol": 20.1}, "bulk_modulus_GPa": {"r²SCAN": 88, "HSE06": 88, "PBEsol": 85}, "elastic_constants_in_r²SCAN_GPa": {"C11": 142, "C12": 61, "C44": 73}, "band_gap_eV": {"r²SCAN": 1.85, "HSE06": 2.27, "PBEsol": 1.46}, "gap_under_pressure_meV_per_GPa": {"r²SCAN": -19.1, "HSE06": -20.1, "PBEsol": -21.1}}, "lowest_form": {"charge": 1, "net_spin_μB": 2, "structure_in_r²SCAN": {"point_group_within_0.04_Å": "-43m", "in_words": "One Co lies between the sites, with 4 Ga at 2.49 Å and 6 P at 2.71 Å. The largest moments, in μB, are 1.74 on Co.", "nearest_atoms_Å": ["Co 0.00 0.00 0.00", "Ga -1.44 1.44 1.44", "Ga 1.44 -1.44 1.44", "Ga -1.44 -1.44 -1.44", "Ga 1.44 1.44 -1.44", "P 0.00 -2.71 0.00", "P 2.71 0.00 0.00", "P -2.71 0.00 0.00", "P 0.00 2.71 0.00", "P 0.00 0.00 2.71", "P 0.00 0.00 -2.71"]}, "Bader_charges_and_volumes_in_r²SCAN": "Co +0.47 e and 12.2 Å³; the perfect host's Ga +0.92 e and 14.7 Å³; the perfect host's P -0.92 e and 25.8 Å³", "elastic_dipole_eV": {"r²SCAN": [3.4, 3.4, 3.4, 0.0, 0.0, 0.0], "HSE06": [3.7, 3.7, 3.7, 0.0, 0.0, 0.0], "PBEsol": [2.2, 2.2, 2.2, 0.0, 0.0, 0.0]}, "relaxation_volume_Å3": {"r²SCAN": 6.3, "HSE06": 6.8, "PBEsol": 4.1}, "relaxation_volume_with_the_Fermi_level_at_the_conduction_band_Å3": {"r²SCAN": 3.2, "HSE06": 3.6, "PBEsol": 0.8}}, "saddle": {"charge": 1, "net_spin_μB": 2, "structure_in_r²SCAN": {"point_group_within_0.04_Å": "m", "in_words": "One Co lies between the sites, with 1 Ga at 2.31 Å, 3 P at 2.33 to 2.44 Å and 2 Ga at 2.50 Å. The largest moments, in μB, are 1.66 on Co.", "nearest_atoms_Å": ["Co 0.00 0.00 0.00", "Ga 0.91 -1.91 0.91", "P 2.24 -0.32 -0.56", "P -0.56 -0.32 2.24", "P -0.52 2.33 -0.52", "Ga 0.93 1.06 -2.06", "Ga -2.06 1.06 0.93"]}, "Bader_charges_and_volumes_in_r²SCAN": "Co +0.40 e and 12.8 Å³", "elastic_dipole_eV": {"r²SCAN": [6.4, 5.9, 6.4, -0.3, -0.6, -0.3], "HSE06": [6.7, 6.1, 6.7, -0.4, -1.1, -0.4], "PBEsol": [4.8, 4.3, 4.8, 0.3, 0.3, 0.3]}, "relaxation_volume_Å3": {"r²SCAN": 11.3, "HSE06": 11.8, "PBEsol": 8.8}, "relaxation_volume_with_the_Fermi_level_at_the_conduction_band_Å3": {"r²SCAN": 8.3, "HSE06": 8.6, "PBEsol": 5.4}}, "hop": {"largest_moves_between_its_ends": "Co by (1.4, 1.4, 1.4) Å", "barrier_eV": {"r²SCAN": 0.59, "HSE06": 0.65, "PBEsol": 0.49}, "migration_dipole_eV": {"r²SCAN": [2.9, 2.4, 2.9, -0.3, -0.6, -0.3], "HSE06": [3.0, 2.3, 3.0, -0.4, -1.1, -0.4], "PBEsol": [2.6, 2.2, 2.6, 0.3, 0.3, 0.3]}, "migration_volume_Å3": {"r²SCAN": 5.0, "HSE06": 5.1, "PBEsol": 4.7}, "slopes_of_the_barrier": {"meV_per_%_of_biaxial_strain": {"(0 0 1), (1 0 0)": {"r²SCAN": -28, "HSE06": -28, "PBEsol": -24}, "(0 1 0)": {"r²SCAN": -38, "HSE06": -39, "PBEsol": -33}}, "meV_per_%_of_strain_under_uniaxial_stress": {"[1 1 0], [0 1 1]": {"r²SCAN": -11, "HSE06": -9, "PBEsol": -15}, "[1 -1 0], [0 1 -1]": {"r²SCAN": -17, "HSE06": -18, "PBEsol": -9}, "[1 0 -1]": {"r²SCAN": -25, "HSE06": -31, "PBEsol": -13}, "[1 0 1]": {"r²SCAN": -12, "HSE06": -8, "PBEsol": -19}}}, "classical_rates_with_an_assumed_prefactor_of_1e13_per_s": {"at_400_°C": {"log10_of_hops_per_s": {"r²SCAN": 8.6, "HSE06": 8.1, "PBEsol": 9.3}, "factor_at_1_GPa_of_pressure": {"r²SCAN": 0.58, "HSE06": 0.58, "PBEsol": 0.61}, "range_of_the_methods_in_decades": 1.2}}}, "agreement_of_the_methods": "Each of the defect's volumes and slopes has 3 methods. Of the 11 that aren't close to zero, they agree on every sign, and their range is a median 39% of the largest size.", "series_in_r²SCAN": {"hydrostatic_pressure": {"volume_change_%": [-1.5, 0.0, 1.5], "pressure_GPa": [1.36, 0.0, -1.27], "lowest_form": {"mean_distance_from_Co_to_its_4_nearest_Ga_Å": [2.481, 2.49, 2.498]}, "saddle": {"mean_distance_from_Co_to_its_3_nearest_Ga_Å": [2.425, 2.436, 2.448]}, "barrier_eV": [0.631, 0.589, 0.549]}, "biaxial_strain_on_(0 0 1)_unless_another_is_named": {"strain_%": [-2.0, -1.0, 0.0, 1.0, 2.0], "stress_GPa": [-3.24, -1.56, 0.0, 1.46, 2.82], "volume_change_per_unit_strain": 1.15, "lowest_form": {"mean_distance_from_Co_to_its_4_nearest_Ga_Å": [2.477, 2.483, 2.49, 2.496, 2.504]}, "saddle": {"plane": ["(0 0 1)", "(0 0 1)", null, "(0 1 0)", "(0 1 0)"], "mean_distance_from_Co_to_its_3_nearest_Ga_Å": [2.419, 2.427, 2.436, 2.444, 2.453]}, "barrier_eV": [0.647, 0.618, 0.589, 0.552, 0.517]}, "uniaxial_stress_along_[1 1 0]_unless_another_is_named": {"strain_%": [-1.0, 0.0, 1.0], "stress_GPa": [-1.52, 0.0, 1.45], "volume_change_per_unit_strain": 0.56, "lowest_form": {"mean_distance_from_Co_to_its_4_nearest_Ga_Å": [2.487, 2.49, 2.493]}, "saddle": {"direction": ["[1 1 0]", null, "[1 0 -1]"], "mean_distance_from_Co_to_its_3_nearest_Ga_Å": [2.435, 2.436, 2.444]}, "barrier_eV": [0.598, 0.589, 0.565]}}, "run_times": ["r²SCAN relaxation and search for lower states of the perfect supercell, in the DFT code (256 atoms): 223 s on 32 vCPUs (AMD EPYC).", "r²SCAN relaxation and search for lower states, in the DFT code (257 atoms): 1,077 s on 32 vCPUs (Intel Xeon).", "r²SCAN relaxations and searches for lower states under strain of the perfect supercell, in the DFT code, 5 runs (256 atoms): 277 to 584 s each on 32 vCPUs (AMD EPYC).", "r²SCAN relaxations and searches for lower states under strain, in the DFT code (257 atoms): 8,348 s on 32 vCPUs (Intel Xeon).", "r²SCAN saddle search and search for lower states, in the DFT code (257 atoms): 8,722 s on 32 vCPUs (AMD EPYC).", "r²SCAN saddle searches and searches for lower states under strain, in the DFT code (257 atoms): 15,137 s on 32 vCPUs (AMD EPYC).", "HSE06 relaxation and search for lower states of the perfect supercell, in the DFT code (256 atoms): 56 s on one H200.", "HSE06 relaxation and search for lower states, in the DFT code (257 atoms): 61 s on one H100.", "HSE06 saddle search and search for lower states, in the DFT code (257 atoms): 1,995 s on one H100.", "PBEsol relaxation and search for lower states of the perfect supercell, in the DFT code (256 atoms): 196 s on 16 vCPUs (AMD EPYC).", "PBEsol relaxation and search for lower states, in the DFT code (257 atoms): 496 s on 16 vCPUs (Intel Xeon 6975P-C).", "PBEsol saddle search and search for lower states, in the DFT code (257 atoms): 6,829 s on 16 vCPUs (AMD EPYC 9755)."]}